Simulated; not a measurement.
{"formula": "Sn3Bi", "space_group": "P4/mmm", "property": "Bader charges", "method": {"name": "r²SCAN+rVV10, with Bader's analysis of the density", "program": "our DFT code", "known_error": "In our tests on over 100 crystals, our DFT code's and VASP's mean charges of an element differed by 0.01 e in the median, and by about 0.3 e at most, in perchlorates, where our DFT code's match a calculation with all the electrons."}, "notes": ["Sites are numbered by element in the order of the structure's list, and are given only where an element's atoms differ by 0.05 e or more.", "A Bader charge is not an oxidation state: in a salt it's usually smaller, and in an alloy it also counts how the atoms share the space.", "Our own script averages the atoms' charges, and gives any maximum of the density on a bond between two like atoms of a non-metal or metalloid to those atoms.", "Electrons between the atoms, as in an electride, count as an atom's unless the density has a maximum there.", "The values leave out spin–orbit coupling."], "values": {"mean_charges_e": {"Sn": 0.06, "Bi": -0.17}, "charges_of_unlike_sites_e": {"Sn1": -0.01, "Sn2": 0.12, "Sn3": 0.06}, "mean_basin_volumes_Å3": {"Sn": 28.7, "Bi": 32.1}}, "structure": {"cell": {"a": 4.373, "c": 6.183}, "sites": [["Sn", "1a", 0, 0, 0], ["Sn", "1b", 0, 0, 0.5], ["Sn", "1c", 0.5, 0.5, 0], ["Bi", "1d", 0.5, 0.5, 0.5]], "relaxed_in": "r²SCAN+rVV10", "starting_structure": "a calculated one from the Alexandria database"}, "ground_state": {"method": "r²SCAN+rVV10", "program": "our DFT code", "energy_above_hull_meV_per_atom": 95, "magnetic_order": "none"}, "run_times": {"this_property": ["Our DFT code, r²SCAN+rVV10 single point with Bader charges (4 atoms, 1,694 k-points): 27 s on 4 vCPUs (Intel Xeon)."]}}